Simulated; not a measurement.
{"formula": "MnNi2Rh", "space_group": "I-4m2", "property": "optical response and colour of a metal", "method": {"name": "r²SCAN", "program": "dft", "known_error": "In our tests on 21 metals, its reflectance near 633 nm missed the measured one by 4 percentage points in the median, but by 19 to 28 in copper, TiN and AuAl₂, and in an earlier test by 38 in VN."}, "notes": ["The spectrum is that of independent particles, without local fields or spin–orbit coupling. The free electrons' damping isn't calculated, but taken as 0.1 eV. The transitions between bands are smeared by 0.1 eV, and their lifetimes, which would smooth peaks and dips, are left out.", "A reflectance is a flat surface's at normal incidence, and the colour is that of its mirror reflection in daylight. They and ε are means over polarisations. The film is free-standing and has that mean ε, and the sunlight is AM1.5G. The sphere is far smaller than the wavelength, and a value for a range is a mean over photon energy. The dip is the lowest clear local minimum from 390 to 750 nm, and its place is only rough.", "These are the figures of the magnetic order that is given, and can change much with that order. The plasma energy and colour can be far off if the moments are false.", "The lowest plasmon is taken as the first energy at which ε₁ rises through zero with an ε₂ under 2, or under 5 if that zero is sharp.", "The remaining notes are on the crystal's structure and ground state.", "r²SCAN can give a metal moments that are too large, or that the real one lacks, and can choose the wrong order."], "structure": {"cell": {"a": 3.632, "c": 7.316}, "sites": [["Mn", "2a", 0, 0, 0], ["Ni", "2b", 0, 0, 0.5], ["Ni", "2c", 0, 0.5, 0.25], ["Rh", "2d", 0, 0.5, 0.75]], "relaxed_in": "r²SCAN", "starting_structure": "a calculated one from the Alexandria database"}, "values": {"unscreened_plasma_energy_of_free_electrons_eV": 3.57, "least_unscreened_plasma_energy_over_polarisations_eV": 3.35, "polarisation_of_plasmon_and_onset": "none, as they are those of the mean ε", "lowest_plasmon_eV": null, "interband_onset_eV": null, "reflectance_percent": {"450 nm": 66, "550 nm": 65, "633 nm": 66, "650 nm": 66}, "permittivity_at_633_nm": {"ε1": -8.1, "ε2": 34}, "dip_in_reflectance": {"wavelength_nm": 410, "reflectance_percent": 62}, "interband_ε2": {"0.5 eV": 158, "0.75 eV": 74, "1 eV": 45, "1.25 eV": 38, "1.5 eV": 32, "2 eV": 33, "3 eV": 17, "5 eV": 5.8}, "plasmonic_quality_−ε1/ε2_at_633_nm": 0.24, "colour_CIELAB": {"L*": 85, "a*": 0, "b*": 0, "C*": 0}, "sunlight_absorbed_by_an_opaque_piece_percent": 31, "daylight_through_a_10_nm_film_percent": 14, "width_of_hyperbolic_range_eV": 0.0, "absorption_of_a_small_sphere_in_water_um2_per_um3": {"400 to 700 nm": 11, "700 to 1350 nm": 3.7}, "mean_interband_ε2_from_800_to_2500_nm": 60}, "ground_state": {"method": "r²SCAN", "program": "dft", "energy_above_hull_meV_per_atom": 59, "magnetic_order": "antiferromagnetic"}, "notes_on_the_results": {"notes": ["The free electrons' plasma energy is 3.57 eV (3.7 across c and 3.3 along c). The mean ε₁ first rises through zero at 9.64 eV, but with an ε₂ of 2.2 that is too damped to count as a plasmon. With such a loss a zero counts only if its width is under a fifth of its energy, and this one's width is more than that energy. The mean ε has no plasmon up to 24 eV.", "The mean ε₂ of the transitions between bands is already over 1 at 0.3 eV, the lowest energy that is looked at, so no onset is given.", "At 633 nm, depending on the polarisation, it reflects 65% across c and 68% along c, a contrast of 3 points.", "The absorption of a small sphere of it in water has no strong, clear peak between 0.5 and 5 eV, but rises to 92 μm² per μm³ by 5 eV. The sphere's plasmon needs ε₁ near −3.5 and a small ε₂.", "From 1.59 eV to 1.86 eV, ε₁ is negative for one polarisation and positive for another. But to count as hyperbolic it has to be larger in size than ε₂ in both, and no such range is 0.05 eV wide. Within that stretch it comes nearest at 1.72 eV, where ε is −5.8 + 30i across c and 6.1 + 38i along c."]}, "run_times": {"this_property": ["r²SCAN single point with independent-particle optics (8 atoms, 968 k-points, 484-point k-mesh for the optics, 141 bands, k·p interpolation between the k-points, spin-polarised): 6.3 min on 4 vCPUs (Intel Xeon)."]}}